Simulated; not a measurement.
{"formula": "Zr2Te3", "space_group": "R-3", "property": "orbital make-up of the electronic states", "method": {"name": "r²SCAN+rVV10, with Löwdin's projections of the states", "program": "our DFT code", "known_error": "In our tests on 61 crystals, our DFT code and VASP agreed within 0.05 eV on a centre and 1 point on a share nine times in ten, but another choice of orbitals often changes a share by 10 to 60% of itself, and typically moves a centre by 0.1 eV, or by 0.3 for an early metal's d and 0.7 for a metal's p."}, "notes": ["Our DFT code projects the states on free atoms' orbitals, made orthogonal by Löwdin's method, and our own script averages over energy, so counts and shares are approximate.", "A shell's centre is the mean energy of the middle 80% of its filled states, over all its element's atoms, and its marks are the means around their 10% and 90% points. Its count includes its share of the bonds, so a formally empty shell has one too.", "Energies are from the Fermi level, and states are counted down to −17 eV. A shell may have gaps between its marks, so its centre is a mean and needn't be a level. Weight in a distant band can pull a mark far out, and the centre too.", "Densities of states are of both spins, and are converged to about 5%, except beside narrow peaks and in dips. Those at the Fermi level are averaged over about 0.1 eV, so beside a steep edge they take in its tail.", "The rest of the states lies in shells that aren't named, such as most elements' outer s, or in no orbital, as between the atoms. Most metals' empty p shells aren't projected on, so their neighbours' counts and shares take in part of that weight.", "These states are calculated without spin–orbit coupling, which would split Te 5p."], "structure": {"cell": {"a": 6.984, "c": 20.132}, "sites": [["Zr", "3a", 0, 0, 0], ["Zr", "3b", 0, 0, 0.5], ["Zr", "6c", 0, 0, 0.1608], ["Te", "18f", 0.0024, 0.3486, 0.9214]], "relaxed_in": "r²SCAN+rVV10", "starting_structure": "a calculated one from the Materials Project"}, "values": {"filled_shells": {"Zr 4d": {"electrons_per_atom": 3.1, "centre_eV": -2.83, "lower_mark_eV": null, "upper_mark_eV": -0.3}, "Te 5s": {"electrons_per_atom": 1.7, "centre_eV": -11.9, "lower_mark_eV": -12.5, "upper_mark_eV": -10.1}, "Te 5p": {"electrons_per_atom": 4.4, "centre_eV": -3.56, "lower_mark_eV": -5.2, "upper_mark_eV": -2.0}}, "states_at_the_fermi_level_per_eV_per_atom": 0.43, "mean_states_per_eV_per_atom_in_ranges_from_the_fermi_level": {"−1.5 to 0 eV": 0.3, "−0.3 to 0 eV": 0.46, "0 to 0.3 eV": 0.52, "0 to 1.5 eV": 0.81}, "shares_at_the_fermi_level_percent": {"Zr 4d": 83, "Te 5p": 11, "Te 5s": 1, "the rest": 5}, "states_at_the_fermi_level_per_eV_per_atom_of_its_element": {"Zr 4d": 0.9, "Te 5s": 0.005, "Te 5p": 0.081}}, "ground_state": {"method": "r²SCAN+rVV10", "program": "our DFT code", "energy_above_hull_meV_per_atom": 2, "magnetic_order": "none"}, "notes_on_the_results": {"notes": ["Part of Zr 4d lies far down, among the s bands, which pull its lower mark down to −7.4 eV, so that isn't given as a value.", "Within 1.5 eV of the Fermi level the density of states, per eV and atom and averaged over about 0.1 eV, is highest (1.19) at +1.10 eV. Within 1.5 eV of the Fermi level it is lowest (0.088) at −1.25 eV."]}, "run_times": {"this_property": ["Our DFT code, r²SCAN+rVV10 single point with density of states (10 atoms, 6×6×6 k-mesh, 12×12×12 k-mesh for the density of states): 28 s on 16 vCPUs (AMD EPYC)."]}}